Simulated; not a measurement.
{"formula": "W2Mo5Cr", "space_group": "P2/m", "property": "magnetic ground state among collinear orders", "method": {"name": "r²SCAN", "program": "dft", "known_error": "On metals of V to Ni other than oxides and halides in our tests, it told rightly whether a magnet has a net moment or is an antiferromagnet in 82 of 96, made strong magnets' net moments 14% too large on average, and gave moments to 13 of 22 that have no magnetic order. Its competing phases and elements may have used any of our builds. Put on one zero, their energies agreed within 0.13 meV per atom in nine of ten, but about one magnetic run in fifty ended in another state."}, "notes": ["The moments are spins alone, and a site's is that within a sphere whose radius is about 0.4 of its atom's shortest bond.", "A label such as W1 counts that element's sites, in the structure's order.", "The values with spin–orbit coupling rest on a further run, with no atom moved and the spins started along c. All the others leave it out.", "The polarisation is averaged over about 0.1 eV, and is negative since it favours the spin of the negative moments.", "Moments that are too large can reverse the polarisation's sign, as they do in iron.", "r²SCAN puts the magnetic metals Cr, Fe and Co too low in energy beside many of their compounds, so one that has been made can seem unstable, most of all where that element is among its competing phases.", "r²SCAN can give a metal moments that are too large, or that the real one lacks, and can choose the wrong order."], "caution": "Some of these results are doubtful; see the notes after them.", "structure": {"cell": {"a": 5.423, "b": 4.422, "c": 10.369, "beta": 99.99}, "sites": [["W", "2m", 0.1294, 0, 0.3764], ["W", "2m", 0.3768, 0, 0.1236], ["Mo", "1b", 0, 0.5, 0], ["Mo", "1f", 0, 0.5, 0.5], ["Mo", "2m", 0.1285, 0, 0.8764], ["Mo", "2m", 0.376, 0, 0.6247], ["Mo", "2n", 0.2514, 0.5, 0.2488], ["Mo", "2n", 0.2517, 0.5, 0.7493], ["Cr", "1e", 0.5, 0.5, 0], ["Cr", "1h", 0.5, 0.5, 0.5]], "relaxed_in": "r²SCAN", "starting_structure": "a calculated one from the Alexandria database"}, "values": {"magnetic_order": "ferrimagnetic", "kind_of_order_is_decided_in_this_method": true, "net_moment_μB_per_formula_unit": 0.0, "site_moments_μB": {"W1": -0.14, "W2": -0.21, "Mo1": -0.32, "Mo2": 0.35, "Mo3": 0.18, "Mo4": 0.3, "Mo5": 0.26, "Mo6": -0.26, "Cr1": 1.18, "Cr2": -1.47}, "spin_polarisation_at_fermi_level_percent": -12, "with_spin_orbit": {"sizes_of_spin_moments_μB": {"W": 0.17, "Mo": {"from": 0.18, "to": 0.34}, "Cr": {"from": 1.19, "to": 1.46}}}, "without_it_on_the_same_k_points": {"sizes_of_spin_moments_μB": {"W": 0.18, "Mo": {"from": 0.19, "to": 0.35}, "Cr": {"from": 1.22, "to": 1.49}}}, "list_of_orders": [{"order": "the ground state's order (spins opposed in none of the Cr1–Cr1 pairs at 4.42 Å and all of the Cr1–Cr2 pairs at 5.19 Å)", "energy_meV_per_magnetic_atom": 0}, {"order": "spins opposed in all of the Cr1–Cr1 pairs at 4.42 Å and all of the Cr1–Cr2 pairs at 5.19 Å (0.7 to 1.1 μB on Cr)", "energy_meV_per_magnetic_atom": 32}, {"order": "no moments", "energy_meV_per_magnetic_atom": 39}]}, "ground_state": {"method": "r²SCAN", "program": "dft", "energy_above_hull_meV_per_atom": 72}, "notes_on_the_results": {"notes": ["By their coarse meshes of k-points, the list's energies can be several meV off.", "Spins are parallel out to 4.42 Å, and opposed in all of the Cr1–Cr2 pairs at 5.18 Å and in none of the Cr1–Cr1 pairs at 5.42 Å.", "This is the lowest state found from 19 collinear starts. The list's distances and energies, per Cr, are from rougher runs with fewer k-points, on the structure relaxed from parallel spins. Some spins of a parallel start turned over by themselves, so there is no relaxed parallel state to compare with. The list leaves out further states, from +41 up."]}}